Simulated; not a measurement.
{"material": "amorphous Al₀.₇Ga₀.₃O₁.₀₉N₀.₂₇ on Ge", "family": "amorphous insulators on silicon, germanium and other cubic channels", "design": {"channel": "Ge", "host": "Al", "guest": "Ga", "share": 0.3, "nitrogen": 0.2}, "what": "one cell of amorphous Al₀.₇Ga₀.₃O₁.₀₉N₀.₂₇", "formula": "Al37Ga16N15O57", "method": "Quenched from the melt with the learned potential PET-MAD, which also gave the vibrations, and relaxed with its cell in r²SCAN (our DFT code). The gap with vibrations is from one snapshot, so its difference from the gap at rest is noisy. A gap is at Γ. It passes over one filled level for every 20 anions, and up to as many empty ones that are spread over fewer than ten atoms. Our DFT code is version 0.2.0, and VASP is version 6.6.1, in our patched build r10. PET-MAD gives forces in two ways, as the gradient of its energy and by a quicker direct prediction, which needn't agree with it. This cell was quenched with the gradient, and the glasses in the method's own check against measurements with the direct forces. The optical permittivity is from r²SCAN in VASP.", "check_against_measurements": {"summary": "This method failed its check, against internal photoemission from one group on 12 channels and photoemission from seven groups on silicon. Between channels, a change in the insulator's conduction edge over the channel's valence edge was 0.68 eV off (root mean square), where 0.5 was allowed and predicting no change gives 0.70. A change of insulator was 0.69 eV off for electrons, against 0.64, and 0.87 for holes, against 0.92. Without silica, both were about twice as far off as predicting no change. Against internal photoemission, the conduction edges of insulators other than silica lay 0.5 eV too low on silicon, on average, and 0.5 eV too high on germanium. Barriers for holes were 0.7 eV too high on average, and Al₂O₃'s and HfO₂'s on silicon 0.9 to 2.3 eV too high. Nine of the alloy channels weren't compared, SiGe among them. The channel's gap, which the barrier for electrons subtracts, is unchecked, as are the density, the permittivity and the bonds.", "properties": {}}, "caveats": ["By our own rule, a cell is partly crystallised if its cations' strongest Bragg peak is over half a perfect crystal's. Glassy ones have 0.15 to 0.4 of it, and some lie between.", "The hybrid's gaps of these glasses can miss those of real films by about 2 eV either way. Silica's is 9.9 eV against a measured 8.9 (Afanas'ev and Stesmans, 2000)."], "quench_ps": 14.4, "partly_crystallised": false, "density_g_cm3": 3.776, "optical_permittivity_zz": 3.279, "gap_ev": {"r2scan": 3.127, "hse06": 4.06, "dielectric_dependent_pbe0": 5.279, "dielectric_dependent_pbe0_with_vibrations": 5.051}, "cations": {"Al": {"anions_around": 4.405, "median_bond_angstrom": 1.829}, "Ga": {"anions_around": 4.5, "median_bond_angstrom": 1.937}}, "largest_force_left_ev_angstrom": 0.021, "structure_from_learned_potential": {"lattice_angstrom": [[11.306, 0.0, 0.0], [0.0, 11.306, 0.0], [0.0, 0.0, 11.306]], "sites_fractional": [["O", 0.24, 0.226, 0.3412], ["O", 0.2519, 0.8336, 0.1164], ["O", 0.8784, 0.4576, 0.3417], ["O", 0.1609, 0.8896, 0.5665], ["Al", 0.8224, 0.0201, 0.3337], ["Ga", 0.0811, 0.8547, 0.7007], ["Al", 0.8778, 0.7457, 0.8458], ["Al", 0.5892, 0.6081, 0.5106], ["O", 0.3518, 0.3846, 0.7392], ["O", 0.5781, 0.2364, 0.4479], ["Al", 0.7537, 0.6098, 0.0742], ["Ga", 0.6828, 0.8564, 0.9494], ["Ga", 0.5186, 0.1358, 0.569], ["O", 0.4751, 0.0962, 0.8429], ["O", 0.2969, 0.5485, 0.3571], ["O", 0.7875, 0.0983, 0.4742], ["O", 0.7639, 0.6744, 0.7601], ["Al", 0.4625, 0.8541, 0.5632], ["Al", 0.3074, 0.5214, 0.5141], ["Al", 0.2143, 0.3675, 0.8049], ["O", 0.3658, 0.6977, 0.9495], ["Al", 0.1393, 0.4375, 0.0679], ["Al", 0.712, 0.0011, 0.5777], ["Al", 0.6192, 0.9285, 0.1652], ["N", 0.0582, 0.0868, 0.9773], ["Al", 0.767, 0.4408, 0.2302], ["Al", 0.4416, 0.9424, 0.8224], ["Al", 0.4317, 0.7478, 0.3125], ["N", 0.3625, 0.1519, 0.6197], ["O", 0.7788, 0.3038, 0.6148], ["O", 0.6573, 0.1077, 0.6771], ["N", 0.8985, 0.0595, 0.181], ["O", 0.7438, 0.6517, 0.4707], ["Al", 0.2519, 0.0186, 0.634], ["O", 0.5683, 0.842, 0.8203], ["Ga", 0.7386, 0.256, 0.4628], ["O", 0.8678, 0.6472, 0.1883], ["O", 0.976, 0.2851, 0.482], ["Al", 0.6833, 0.2532, 0.733], ["Ga", 0.5352, 0.0026, 0.3492], ["O", 0.453, 0.5257, 0.5592], ["N", 0.4914, 0.4757, 0.0542], ["O", 0.0107, 0.7287, 0.7569], ["Al", 0.266, 0.2236, 0.5035], ["Al", 0.7917, 0.5281, 0.6993], ["Al", 0.296, 0.1199, 0.2414], ["Al", 0.3605, 0.3863, 0.0247], ["O", 0.6643, 0.5559, 0.2204], ["Ga", 0.0009, 0.6766, 0.0827], ["O", 0.1372, 0.9965, 0.7557], ["O", 0.0972, 0.4126, 0.7157], ["O", 0.9784, 0.0361, 0.4052], ["O", 0.8161, 0.8635, 0.3487], ["O", 0.262, 0.3739, 0.15], ["O", 0.6524, 0.5117, 0.6308], ["O", 0.833, 0.2162, 0.0347], ["N", 0.4783, 0.8849, 0.2356], ["Ga", 0.3839, 0.9305, 0.0886], ["Al", 0.033, 0.0899, 0.2731], ["O", 0.4345, 0.1275, 0.3138], ["Al", 0.168, 0.5942, 0.2824], ["Al", 0.2314, 0.0772, 0.9608], ["Ga", 0.9442, 0.3506, 0.6564], ["O", 0.8653, 0.4233, 0.7976], ["O", 0.645, 0.6865, 0.9837], ["O", 0.3738, 0.9149, 0.6798], ["O", 0.8095, 0.8857, 0.5955], ["Al", 0.2847, 0.6863, 0.0753], ["O", 0.1701, 0.0149, 0.2531], ["O", 0.9625, 0.7042, 0.4565], ["O", 0.7312, 0.2925, 0.2884], ["N", 0.5857, 0.2229, 0.1138], ["N", 0.1447, 0.5982, 0.1152], ["O", 0.1604, 0.7482, 0.3236], ["Al", 0.1389, 0.8629, 0.2158], ["O", 0.9723, 0.1807, 0.7005], ["N", 0.9193, 0.5116, 0.5958], ["O", 0.4191, 0.2752, 0.9348], ["Al", 0.5396, 0.2484, 0.2837], ["Al", 0.7392, 0.166, 0.1578], ["O", 0.7323, 0.8354, 0.1247], ["O", 0.5569, 0.7375, 0.6036], ["Al", 0.4983, 0.4582, 0.6921], ["O", 0.3894, 0.6567, 0.1894], ["O", 0.687, 0.3033, 0.8793], ["N", 0.7662, 0.4454, 0.0647], ["O", 0.5245, 0.64, 0.3704], ["Ga", 0.9374, 0.963, 0.0314], ["Al", 0.6065, 0.7034, 0.7478], ["Al", 0.832, 0.7849, 0.483], ["O", 0.5242, 0.5775, 0.7977], ["Ga", 0.8452, 0.3638, 0.9476], ["Al", 0.0006, 0.3539, 0.3445], ["Al", 0.4849, 0.1436, 0.0034], ["Al", 0.4139, 0.2339, 0.7711], ["O", 0.2334, 0.438, 0.9413], ["O", 0.5414, 0.3031, 0.6975], ["N", 0.3377, 0.0994, 0.0858], ["Ga", 0.4976, 0.6097, 0.9564], ["Al", 0.8796, 0.5724, 0.4518], ["O", 0.319, 0.9461, 0.9211], ["N", 0.2035, 0.6256, 0.5814], ["Al", 0.8555, 0.8011, 0.2131], ["N", 0.5593, 0.9755, 0.5098], ["N", 0.6746, 0.0476, 0.2605], ["O", 0.559, 0.9698, 0.0234], ["Ga", 0.0672, 0.567, 0.6421], ["O", 0.8921, 0.6451, 0.9656], ["Al", 0.0666, 0.1261, 0.8136], ["Ga", 0.9956, 0.1317, 0.5362], ["O", 0.1574, 0.1218, 0.5511], ["O", 0.2073, 0.2034, 0.838], ["Ga", 0.6171, 0.3635, 0.0228], ["Al", 0.2821, 0.3843, 0.3171], ["O", 0.4508, 0.3808, 0.2908], ["O", 0.0231, 0.2424, 0.2347], ["Al", 0.9813, 0.2043, 0.0787], ["Ga", 0.2048, 0.7567, 0.4838], ["Ga", 0.5015, 0.5307, 0.2276], ["O", 0.0174, 0.3516, 0.0222], ["N", 0.8414, 0.8932, 0.9065], ["O", 0.364, 0.8053, 0.4483], ["O", 0.112, 0.4509, 0.3105], ["O", 0.2695, 0.3744, 0.4892], ["N", 0.9993, 0.8383, 0.1374]]}, "structure_after_r2scan": {"lattice_angstrom": [[11.31, -0.432, -0.181], [-0.432, 11.457, -0.048], [-0.181, -0.048, 11.001]], "sites_fractional": [["O", 0.2196, 0.2005, 0.3377], ["O", 0.2371, 0.837, 0.1032], ["O", 0.8856, 0.4922, 0.347], ["O", 0.178, 0.8853, 0.5449], ["Al", 0.8425, 0.0271, 0.3225], ["Ga", 0.0465, 0.8449, 0.6372], ["Al", 0.9005, 0.7414, 0.8352], ["Al", 0.5919, 0.6076, 0.5026], ["O", 0.35, 0.3787, 0.7256], ["O", 0.6011, 0.235, 0.447], ["Al", 0.7703, 0.603, 0.0402], ["Ga", 0.7123, 0.8444, 0.9335], ["Ga", 0.5223, 0.1314, 0.5625], ["O", 0.4703, 0.111, 0.8418], ["O", 0.3108, 0.5263, 0.352], ["O", 0.8029, 0.1027, 0.4799], ["O", 0.7686, 0.6757, 0.7581], ["Al", 0.4735, 0.8544, 0.5672], ["Al", 0.3018, 0.5063, 0.5137], ["Al", 0.2155, 0.3594, 0.7953], ["O", 0.3813, 0.7126, 0.9562], ["Al", 0.1282, 0.4351, 0.0507], ["Al", 0.7194, 0.0135, 0.5852], ["Al", 0.6168, 0.9459, 0.1427], ["N", 0.0649, 0.0888, 0.9685], ["Al", 0.7608, 0.4435, 0.2509], ["Al", 0.453, 0.9517, 0.8336], ["Al", 0.4387, 0.7507, 0.3004], ["N", 0.3659, 0.1429, 0.6082], ["O", 0.7759, 0.3131, 0.6265], ["O", 0.6588, 0.113, 0.6847], ["N", 0.9344, 0.049, 0.1765], ["O", 0.7489, 0.6599, 0.4668], ["Al", 0.2486, 0.0091, 0.6336], ["O", 0.5811, 0.8434, 0.8228], ["Ga", 0.7654, 0.259, 0.4659], ["O", 0.8341, 0.6586, 0.1801], ["O", 0.9574, 0.297, 0.4828], ["Al", 0.6768, 0.2589, 0.7419], ["Ga", 0.549, 0.0089, 0.3421], ["O", 0.4537, 0.5188, 0.5464], ["N", 0.4817, 0.4868, 0.0778], ["O", 0.0296, 0.7256, 0.7494], ["Al", 0.2611, 0.2146, 0.5054], ["Al", 0.7913, 0.5273, 0.7043], ["Al", 0.3054, 0.1086, 0.2486], ["Al", 0.351, 0.3852, 0.0333], ["O", 0.6188, 0.4302, 0.3074], ["Ga", 0.9991, 0.6728, 0.0915], ["O", 0.1102, 0.9794, 0.7322], ["O", 0.0945, 0.4174, 0.7242], ["O", 0.9879, 0.0472, 0.4066], ["O", 0.8154, 0.8699, 0.3424], ["O", 0.2386, 0.3695, 0.1434], ["O", 0.6507, 0.5165, 0.6293], ["O", 0.8228, 0.2088, 0.0466], ["N", 0.4833, 0.8884, 0.2228], ["Ga", 0.3755, 0.9355, 0.0823], ["Al", 0.0676, 0.1026, 0.2837], ["O", 0.4403, 0.1234, 0.3292], ["Al", 0.1974, 0.5906, 0.264], ["Al", 0.2313, 0.0776, 0.9563], ["Ga", 0.9392, 0.3599, 0.6689], ["O", 0.8554, 0.4297, 0.8127], ["O", 0.6551, 0.6771, 0.9737], ["O", 0.3871, 0.9152, 0.6818], ["O", 0.812, 0.9005, 0.6041], ["Al", 0.2724, 0.6961, 0.0601], ["O", 0.1835, 0.999, 0.2669], ["O", 0.9619, 0.7465, 0.5041], ["O", 0.7981, 0.2921, 0.2917], ["N", 0.5784, 0.2362, 0.1347], ["N", 0.1363, 0.5932, 0.0963], ["O", 0.1578, 0.7315, 0.3232], ["Al", 0.1404, 0.8541, 0.2234], ["O", 0.9664, 0.1876, 0.7058], ["N", 0.9219, 0.522, 0.6081], ["O", 0.4249, 0.2885, 0.943], ["Al", 0.5316, 0.2709, 0.3008], ["Al", 0.7284, 0.189, 0.1702], ["O", 0.7277, 0.8599, 0.1039], ["O", 0.5633, 0.7358, 0.5994], ["Al", 0.5001, 0.4558, 0.6854], ["O", 0.3447, 0.6645, 0.1983], ["O", 0.675, 0.3039, 0.8949], ["N", 0.7541, 0.4501, 0.0812], ["O", 0.5356, 0.6434, 0.3477], ["Ga", 0.9619, 0.9581, 0.0296], ["Al", 0.61, 0.6997, 0.7491], ["Al", 0.8202, 0.8031, 0.4855], ["O", 0.5184, 0.5741, 0.7997], ["Ga", 0.8338, 0.3579, 0.9642], ["Al", 0.9796, 0.3634, 0.3354], ["Al", 0.4817, 0.1521, 0.0084], ["Al", 0.4074, 0.2328, 0.7643], ["O", 0.2358, 0.434, 0.9338], ["O", 0.5396, 0.3066, 0.6967], ["N", 0.3363, 0.1017, 0.0883], ["Ga", 0.4947, 0.6109, 0.9641], ["Al", 0.8891, 0.5956, 0.4692], ["O", 0.3128, 0.9524, 0.9106], ["N", 0.208, 0.6138, 0.5746], ["Al", 0.845, 0.8118, 0.1996], ["N", 0.5701, 0.9767, 0.5072], ["N", 0.6901, 0.0528, 0.2522], ["O", 0.5382, 0.9923, 0.011], ["Ga", 0.076, 0.5765, 0.6626], ["O", 0.9021, 0.6367, 0.9555], ["Al", 0.0651, 0.112, 0.7987], ["Ga", 0.9872, 0.145, 0.5394], ["O", 0.1483, 0.1279, 0.5691], ["O", 0.2171, 0.1961, 0.8242], ["Ga", 0.5989, 0.3717, 0.0351], ["Al", 0.248, 0.3673, 0.3128], ["O", 0.4063, 0.3501, 0.2932], ["O", 0.025, 0.2482, 0.2371], ["Al", 0.9752, 0.1913, 0.0838], ["Ga", 0.2241, 0.7473, 0.4834], ["Ga", 0.4766, 0.5054, 0.2596], ["O", 0.0022, 0.3435, 0.0131], ["N", 0.869, 0.8824, 0.8975], ["O", 0.3807, 0.7954, 0.4431], ["O", 0.1083, 0.4553, 0.3062], ["O", 0.2463, 0.3612, 0.4873], ["N", 0.9982, 0.8283, 0.1418]]}, "run_times": ["r²SCAN and HSE06 on the channel's crystal in our DFT code (8 atoms): 44 s on 16 vCPUs (Intel Xeon).", "melt and quench of the insulator on the channel with PET-MAD, 10 runs (261 atoms): 768 to 1,365 s each on 16 vCPUs (AMD EPYC, Intel Xeon).", "r²SCAN relaxation of the stack in our DFT code, 10 runs (261 atoms): 346 to 709 s each on 16 vCPUs (Intel Xeon).", "melt, quench and vibrations of the glass with PET-MAD, on its energy's gradient, 6 runs (125 atoms): 3,191 to 5,780 s each on 4 vCPUs (AMD EPYC, Intel Xeon).", "r²SCAN relaxation of the glass in our DFT code, 6 runs (125 atoms): 97 to 884 s each on 16 vCPUs (AMD EPYC, Intel Xeon).", "levels of the glass in our DFT code, once with HSE06 and twice with dielectric-dependent PBE0, 6 runs (125 atoms): 226 to 333 s each on 16 vCPUs (AMD EPYC, Intel Xeon)."]}